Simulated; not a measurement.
{"formula": "LiCaGaN2", "space_group": "P2_1/c", "property": "lattice thermal conductivity", "of": {"temperature_K": 300}, "method": {"name": "the phonons' Boltzmann equation with three-phonon, four-phonon and isotope scattering, and wave-like tunnelling between branches, on forces from r²SCAN", "program": "The DFT code, phono3py 4.13 and FourPhonon 1.3, with our own scripts for the force constants", "known_error": "In our test of r²SCAN near 300 K on 44 crystals that are bonded in three dimensions, it lay typically 13% above single crystals' measured values and 50% above polycrystals', and one in ten was off by a factor of 2."}, "notes": ["The crystal is taken as perfectly ordered, and any mixing of its elements on one kind of site, as in a solid solution, would usually lower the conductivity, and greatly if their masses differ widely.", "The conductivity is a mean over directions, for the perfect lattice as it is at 0 K, whether or not that survives to this temperature.", "The force constants were fitted to the forces in 70 randomly displaced supercells, with Born charges found by perturbation theory with r²SCAN.", "The strongest bonds set the cubic forces' share, which says little of a loosely held atom.", "The carriers' medians are weighted by the heat that each mode carries, and that of the free path needn't be the product of the other two. These medians follow whichever modes still carry the heat, so more scattering can raise them.", "Branches are counted from the lowest at each wavevector.", "The phonons' mesh has 343 wavevectors, and a listed mode's share of the heat is that of all its equivalent wavevectors together. The modes nearest Γ also stand for the longer waves that the mesh misses, so their shares, and those of the lowest frequencies, depend on the mesh.", "Tunnelling between branches is in the conductivity, and is left out of the shares of the heat and of the medians.", "Wavevectors q are in the reciprocal axes of the conventional cell.", "The remaining notes are on the crystal's structure and ground state.", "The gap in r²SCAN is typically 20 to 30% too narrow, by our tests."], "structure": {"cell": {"a": 5.77, "b": 6.909, "c": 5.876, "beta": 90.04}, "sites": [["Li", "4e", 0.1317, 0.105, 0.0895], ["Ca", "4e", 0.4778, 0.1269, 0.7573], ["Ga", "4e", 0.1237, 0.6402, 0.0786], ["N", "4e", 0.2209, 0.1111, 0.4299], ["N", "4e", 0.2392, 0.638, 0.402]], "relaxed_in": "r²SCAN", "starting_structure": "a calculated one from the Materials Project"}, "values": {"conductivity_W_per_m_K": 8.1, "conductivity_by_axis_W_per_m_K": {"a": 7.8, "b": 7.2, "c": 9.4}, "principal_conductivities_W_per_m_K": [7.2, 7.5, 9.7], "isotopically_pure_conductivity_W_per_m_K": 8.2, "conductivity_in_100_nm_grains_W_per_m_K": 5.0, "conductivity_by_axis_within_one_100_nm_grain_W_per_m_K": {"a": 4.8, "b": 4.4, "c": 5.9}, "frequency_below_which_heat_is_carried_in_100_nm_grains_cm-1": {"50%": 97, "90%": 228}, "percent_of_heat_by_the_lowest_three_branches_in_100_nm_grains": 74, "lattice_thermal_diffusivity_mm2_per_s": 3.0, "isochoric_heat_capacity_MJ_per_m3_K": 2.7, "heat_carriers": {"median_free_path_nm": 61, "median_speed_km_per_s": 4.4, "median_lifetime_ps": 12, "percent_of_heat_capacity_that_carries_half_the_heat": 0.55}, "frequency_below_which_heat_is_carried_cm-1": {"50%": 81, "90%": 173}, "percent_of_heat_by_frequency_cm-1": {"0 to 50": 17, "50 to 75": 24, "75 to 100": 25, "100 to 125": 14, "125 to 150": 7, "150 to 175": 2, "175 to 200": 2, "200 to 225": 2, "225 to 250": 2, "over 250": 4}, "percent_of_heat_by_branch": {"1": 23, "2": 35, "3": 26, "4": 2, "5": 1, "6": 1, "7 to 60": 12}, "modes_that_carry_the_most_heat": [{"branch": 2, "at": "q = (0, 1/7, 0)", "equivalent_wavevectors": 2, "frequency_cm-1": 36, "speed_km_per_s": 5.2, "lifetime_ps": 66, "percent_of_heat": 3.7}, {"branch": 3, "at": "q = (0, 0, 1/7)", "equivalent_wavevectors": 2, "frequency_cm-1": 60, "speed_km_per_s": 7.2, "lifetime_ps": 27, "percent_of_heat": 3.6}, {"branch": 3, "at": "q = (1/7, 0, 0)", "equivalent_wavevectors": 2, "frequency_cm-1": 62, "speed_km_per_s": 7.3, "lifetime_ps": 25, "percent_of_heat": 3.5}, {"branch": 3, "at": "q = (0, 1/7, 1/7)", "equivalent_wavevectors": 4, "frequency_cm-1": 78, "speed_km_per_s": 6.9, "lifetime_ps": 15, "percent_of_heat": 3.0}, {"branch": 3, "at": "q = (1/7, 1/7, 0)", "equivalent_wavevectors": 4, "frequency_cm-1": 82, "speed_km_per_s": 7.2, "lifetime_ps": 12, "percent_of_heat": 2.6}, {"branch": 2, "at": "q = (0, 1/7, 1/7)", "equivalent_wavevectors": 4, "frequency_cm-1": 53, "speed_km_per_s": 4.9, "lifetime_ps": 24, "percent_of_heat": 2.5}, {"branch": 1, "at": "q = (0, 0, 1/7)", "equivalent_wavevectors": 2, "frequency_cm-1": 38, "speed_km_per_s": 4.7, "lifetime_ps": 41, "percent_of_heat": 2.4}, {"branch": 3, "at": "q = (0, 1/7, 0)", "equivalent_wavevectors": 2, "frequency_cm-1": 49, "speed_km_per_s": 6.9, "lifetime_ps": 24, "percent_of_heat": 2.4}], "heat_capacity_weighted_anharmonic_linewidth_percent_of_frequency": 1.7, "cubic_forces_at_classical_thermal_displacements_percent_of_harmonic": 16, "four_phonon_percent_of_heat_carrying_phonons_scattering": 4, "tunnelling_percent_of_conductivity": 5}, "ground_state": {"method": "r²SCAN", "program": "dft", "energy_above_hull_meV_per_atom": 0, "magnetic_order": "none"}, "notes_on_the_results": {"notes": ["The direction of the lowest principal value lies along b.", "The conductivity would be 4% higher without four-phonon scattering, and unchanged in the relaxation-time approximation.", "Our own correction for the longest sound waves, which phono3py's mesh samples poorly, gives 17% of the conductivity.", "The grains' walls are taken to scatter every phonon. The conductivity in grains includes 0.38 W/(m K) of tunnelling, which was calculated again with the walls' scattering added to the modes' widths. The values by axis within one grain include tunnelling.", "Tunnelling isn't calculated again for the mean values without four-phonon scattering and with one isotope of each element, but is held at 0.37 W/(m K).", "By the fitted force constants, the lowest optical mode at Γ is 121 cm⁻¹, with 46% of its kinetic energy on Ga and 46% on Ca; and the lowest mode of the waves that double the cell, at q = (0, 1/2, 0), is 92 cm⁻¹, with 53% of its kinetic energy on Ga, 30% on Ca and 12% on N. A mode can be low because its atoms are heavy, so these shares needn't show which atom is held most loosely.", "A separate calculation of its harmonic spectrum, by frozen waves, found no imaginary mode at its own wavevectors."]}, "run_times": {"this_property": ["Drawing of randomly displaced supercells: 2 s on 4 vCPUs (AMD EPYC).", "r²SCAN single point, 62 runs: from 7 s (80 atoms, 4 k-points) to 21 s (100 atoms, 9 k-points) on 16 vCPUs (AMD EPYC), summing to 13 min.", "r²SCAN single point, 12 runs: from 17 s (80 atoms, 3 k-points) to 20 s (60 atoms, 6 k-points) on 4 vCPUs (AMD EPYC), summing to 3.7 min.", "r²SCAN DFPT permittivity and Born charges with their ground state (20 atoms, 72 k-points, further k-points of its own for the field's response): 23 s on 16 vCPUs (AMD EPYC).", "phono3py and FourPhonon, phonon Boltzmann transport with three-phonon scattering and randomly sampled four-phonon processes, after a fit of force constants to given forces (20 atoms, 343 three-phonon q-points): 7.4 min on 16 vCPUs (AMD EPYC).", "Together these used 5.8 vCPU-hours."]}}